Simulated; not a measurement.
{"formula": "Y2O2(CN2)", "space_group": "P6_3/mmc", "property": "Seebeck coefficient against doping and temperature", "of": {"carriers": "holes"}, "method": {"name": "Boltzmann equation at a constant relaxation time, on r²SCAN's bands with spin–orbit coupling", "program": "The DFT code and BoltzTraP2 26.3.1", "known_error": "In our only tests with gaps over 1 eV in r²SCAN, on three oxides and TiCoSb, whose gaps reach 2.2 eV, it fell short of all 14 measured coefficients, typically by a third. Our checks add no k-points between the lines that a note describes, so a value can occasionally be off by several times what they show, above all where many bands cross near an edge, as in a supercell."}, "notes": ["Each mass is that of one parabolic band with as many holes and the same conductivity or Seebeck coefficient.", "The values without an axis are for grains of all orientations side by side.", "While one sign of carrier conducts, the coefficient depends on how the relaxation time changes with energy, and not on its length. The second set of values has scattering in proportion to the density of states, which in doped crystals missed measurements by more, nearly always falling short, and sometimes had the wrong sign.", "Doping only moves the Fermi level in the static crystal's bands, which is crude at 10²¹ per cm³. Phonon drag and polarons are left out, and whether the crystal can be so doped or so heated isn't calculated.", "The remaining notes are on the crystal's structure and ground state.", "The gap in r²SCAN is typically 20 to 30% too narrow, by our tests."], "caution": "Some of these results are doubtful; see the notes after them.", "values": {"net_doping_per_cm3": [1e+18, 1e+19, 1e+20, 1e+21], "seebeck_coefficient_microvolt_per_K": {"300 K": [736, 538, 340, 146], "600 K": [804, 606, 407, 211], "900 K": [842, 644, 446, 248]}, "seebeck_coefficient_with_scattering_by_density_of_states_microvolt_per_K": {"300 K": [709, 510, 313, 124], "600 K": [776, 578, 380, 185], "900 K": [813, 615, 417, 220]}, "seebeck_coefficient_by_axis_microvolt_per_K": {"a": {"300 K": [746, 547, 348, 149], "600 K": [802, 604, 405, 206], "900 K": [832, 633, 435, 236]}, "c": {"300 K": [722, 523, 326, null], "600 K": [null, null, null, null], "900 K": [null, null, null, null]}}, "conductivity_over_relaxation_time_1e18_per_ohm_m_s": {"300 K": [0.0084, 0.084, 0.85, 9.0], "600 K": [0.0088, 0.088, 0.88, 8.9], "900 K": [0.0086, 0.086, 0.86, 8.5]}, "conductivity_over_relaxation_time_by_axis_1e18_per_ohm_m_s": {"a": {"300 K": [0.0076, 0.076, 0.78, 8.6], "600 K": [0.0082, 0.082, 0.83, 8.4], "900 K": [0.0078, 0.078, 0.78, 7.7]}, "c": {"300 K": [0.01, 0.1, 1.0, null], "600 K": [null, null, null, null], "900 K": [null, null, null, null]}}, "fermi_level_below_the_valence_band_top_eV": {"300 K": [-0.16, -0.1, -0.04, 0.04], "600 K": [-0.36, -0.24, -0.12, 0.01], "900 K": [-0.59, -0.41, -0.23, -0.04]}, "conductivity_mass_in_electron_masses": {"300 K": [3.3, 3.3, 3.3, 3.1], "600 K": [3.2, 3.2, 3.2, 3.2], "900 K": [3.3, 3.3, 3.3, 3.3]}, "seebeck_mass_in_electron_masses": {"300 K": [6.5, 6.5, 6.5, 5.9], "600 K": [5.5, 5.5, 5.5, 5.3], "900 K": [5.0, 5.0, 5.0, 4.8]}, "highest_power_factor_over_relaxation_time_1e10_W_per_m_K2_s": {"300 K": 19, "600 K": 40, "900 K": 53}, "doping_at_that_power_factor_per_cm3": {"300 K": 9e+20, "600 K": 1e+21, "900 K": 1e+21}, "seebeck_coefficient_at_that_power_factor_microvolt_per_K": {"300 K": 155, "600 K": 211, "900 K": 248}, "gap_of_these_bands_eV": 4.35}, "structure": {"cell": {"a": 3.707, "c": 16.368}, "sites": [["Y", "4f", "1/3", "2/3", 0.0887], ["C", "2b", 0, 0, 0.25], ["O", "4f", "1/3", "2/3", 0.5516], ["N", "4e", 0, 0, 0.175]], "relaxed_in": "r²SCAN", "starting_structure": "a calculated one from the Materials Project"}, "ground_state": {"method": "r²SCAN", "program": "dft", "energy_above_hull_meV_per_atom": 0, "magnetic_order": "none"}, "notes_on_the_results": {"notes": ["The bands have a gap of 4.35 eV, against a gap of 4.35 eV without spin–orbit coupling.", "The sums count the calculated bands' states within 1.2 eV of the band edges, with BoltzTraP2's limit on the Fermi function's argument (fd._FD_XMAX) set to 60. For the second set, our script finds the mean squared velocity at each energy in bins of 0.005 meV, on up to eight randomly shifted k-meshes.", "BoltzTraP2 interpolated the bands from 189 k-points that symmetry leaves distinct, and misses further points near the edges by about 2 meV. The crystal's lattice planes lie up to 16.4 Å apart, so each k-point near a band edge was put on a line of 12 across the zone, at right angles to those planes. As a check, the sums were repeated with lines of half as many, and with a Fourier series that is smoother from one line to the next, each time with other random shifts. That changes the given tables of Seebeck coefficients and conductivities by 5% or less, with a coefficient's size taken as at least 86 μV/K and at most 500. Any that it changes by over 5%, or doesn't give, is null, as is an axis's coefficient wherever its conductivity is. So is any mass or power factor that rests on one, or itself changes by over 10%, or whose best doping isn't settled.", "The highest power factor is sought among the dopings of 10¹⁷ to 10²¹ per cm³ that give the coefficient the carriers' own sign, and leave the Fermi level within 0.5 eV of the gap. At 600 and 900 K it is still rising at one of those limits."]}, "run_times": {"this_property": ["r²SCAN+SOC single point with band energies, 2 runs (14 atoms, 72 k-points): 11 s (bands at 28 k-points) and 12 s (bands at 58 k-points) on 16 vCPUs (AMD EPYC).", "r²SCAN+SOC single point with band energies (14 atoms, 72 k-points, bands at 133 k-points): 83 s on 4 vCPUs (Intel Xeon).", "BoltzTraP2, band interpolation and Boltzmann transport, 3 runs (14 atoms, 10 bands): from 30 s (108 irreducible k-points) to 34 s (189 irreducible k-points) on 4 vCPUs (AMD EPYC), summing to 95 s.", "Together these used 18 vCPU-minutes."]}}